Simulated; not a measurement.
{"title": "The binding of Ru–Ru pairs in Mo", "host": {"structure": "body-centred cubic", "space_group": "Im-3m (229)", "sites_in_the_supercell": 108, "its_shortest_side_Å": 13.4}, "method": "Plane-wave PAW DFT in VASP 6.6.1, at 0 K and with no zero-point energy, in one periodic supercell of the ideal crystal. The learned potential PET-MAD proposed starts, and r²SCAN relaxed them. PBEsol and RPBE are single points on those structures, scaled to each one's own volume, and might themselves prefer others. All three share r²SCAN's corrections for a denser k-mesh and for elastic images. Relaxations were at a fixed lattice, at 420 eV on a 2×2×2 Γ-centred mesh. The pairs' began shaken, and any symmetry that they nearly ended with was then made exact. The guests' values are from final single points at 500 eV, on a 3×3×3 Γ-centred mesh, with Gaussian smearing of 0.2 eV extrapolated to none. The denser mesh is 5×5×5 Γ-centred, with r²SCAN's density held, so VASP warns of its stress and forces, which aren't used. The potential relaxed 16 placings of the pair, and r²SCAN 3 of those: the nearest few, and the potential's lowest. So a lower form, or a bound one further apart, can have been missed. Alone, Ru was first relaxed without spin, and then given a starting moment in the final point. No lone moment over 0.15 μB lasted, and the pairs ran without spin. A run with spin began with a few cycles of PBEsol+U, which aren't meant to converge, so that its moments started full. No value has a U.", "definitions": "A binding energy is the total energy of the two lone guests' cells, less that of the pair's cell and the perfect one, so it's positive where they attract. It's corrected for each cell's elastic energy with its periodic images, by point dipoles in an anisotropic continuum, from r²SCAN's stresses and stiffness in all three methods. Each guest is on the site that r²SCAN found lowest for it alone, of those listed as tried, and may shift in a pair. Only the lowest place of each sort is given, and another, such as a second kind of void, can lie within 0.03 eV. The host lacks only the atoms that the guests replace. No further vacancy, antisite or third guest takes part, and nothing precipitates, though any of those may lie far lower. Spins are collinear, with no spin–orbit coupling. A relaxation volume is that by which the free crystal would swell, and a moment is that in the atom's own sphere. A guest's neighbours are the host's atoms up to 0.35 Å beyond its nearest. A lone guest's offset of under 0.1 Å from its site may only be left from a shaken start.", "lab_check": "Pairs of two substitutional guests narrowly missed one of our marks against measurements. For five first-neighbour pairs of In in Cu and Ag, measured by perturbed angular correlation (tabulated by Baumvol et al., Phys. Rev. B 22, 5115), r²SCAN's mean error is 0.032 eV, or 29% of their mean binding, where the mark was 30%. But its mean error in their differences is 78% of the mean difference, where the mark was 70%. The sign is right in those five, and in five of six others of In in Ag (measured by Sternik and Królas). The sixth, In–Mn, attracts in the lab, while r²SCAN finds next to no binding. No other host, and no non-metal guest, was checked.", "known_errors": "The cell's size is probably the largest error. Going from 108 to 256 atoms moved r²SCAN's binding energy of the closest pair by 0.004 eV (2%) for Al–Al in Cu and 0.005 (10%) for Cu–Cu in Al, but by 0.08 (48%) for Ti–O in Al, whose greatest fell by 0.06 (60%). So one of under about 0.1 eV may be the cell's, even where the methods agree. Relaxing at the coarser settings can leave 0.02 eV, which is 20% of a weak binding of 0.1 eV. In five cases, denser meshes moved r²SCAN's by up to 0.024 eV (at most 14% of a case's largest), and the other two methods', with the shared correction, by up to 0.04 (at most 42%). In two, a higher cutoff with harder datasets moved them by up to 0.008 eV (5%). Those tests moved a lone guest's relaxation volume by up to 1.3 Å³ (20%). A harder search with the same potential, from another seed, found no lower pair in 6 of 6 cases. All these tests were in Al or Cu, but for one of the self-consistent mesh in Mo. Halving the smearing moves a binding energy by 0.005 eV on average (5% of a weak one), and by up to 0.025. No second code has repeated these values.", "host's_volume_per_atom_Å³": {"r²SCAN": 15.7, "PBEsol": 15.36, "RPBE": 16.04}, "lone_guests_in_r²SCAN": {"Ru": {"site": "in place of Mo", "neighbours_Å": "8 Mo at 2.75", "off_its_site_Å": 0.0, "Bader_charge": -0.84, "moment_μB": 0.0, "relaxation_volume_Å³": -1.8, "principal_elastic_dipoles_eV": [-3.1, -3.1, -3.1]}}, "pairs": [{"distance_Å": 2.92, "binding_energy_eV": {"r²SCAN": 0.117, "PBEsol": 0.102, "RPBE": 0.113}, "of_which_the_corrections_eV": {"for_images": 0.002, "to_the_densest_mesh": -0.003}, "r²SCAN": {"their_sites'_distance_Å": 2.73, "shared_neighbours": 0, "change_in_relaxation_volume_Å³": 0.1, "host's_largest_move_Å": 0.04, "first Ru": {"neighbours_Å": "1 Mo at 2.65, 3 Mo at 2.72, 3 Mo at 2.75", "off_its_site_Å": 0.09, "Bader_charge": -0.78}, "second Ru": {"neighbours_Å": "1 Mo at 2.65, 3 Mo at 2.72, 3 Mo at 2.75", "off_its_site_Å": 0.09, "Bader_charge": -0.78}}}, {"distance_Å": 2.95, "binding_energy_eV": {"r²SCAN": 0.086, "PBEsol": 0.058, "RPBE": 0.073}, "of_which_the_corrections_eV": {"for_images": 0.002, "to_the_densest_mesh": 0.0}, "r²SCAN": {"their_sites'_distance_Å": 3.15, "shared_neighbours": 4, "change_in_relaxation_volume_Å³": 0.2, "host's_largest_move_Å": 0.05, "first Ru": {"neighbours_Å": "4 Mo at 2.71, 4 Mo at 2.80", "off_its_site_Å": 0.1, "Bader_charge": -0.79}, "second Ru": {"neighbours_Å": "4 Mo at 2.71, 4 Mo at 2.80", "off_its_site_Å": 0.1, "Bader_charge": -0.79}}}, {"distance_Å": 4.44, "binding_energy_eV": {"r²SCAN": -0.029, "PBEsol": -0.036, "RPBE": -0.03}, "of_which_the_corrections_eV": {"for_images": 0.002, "to_the_densest_mesh": 0.001}, "r²SCAN": {"their_sites'_distance_Å": 4.46, "shared_neighbours": 2, "change_in_relaxation_volume_Å³": 0.1, "host's_largest_move_Å": 0.05, "first Ru": {"neighbours_Å": "2 Mo at 2.74, 4 Mo at 2.75, 2 Mo at 2.76", "off_its_site_Å": 0.01, "Bader_charge": -0.83}, "second Ru": {"neighbours_Å": "2 Mo at 2.74, 4 Mo at 2.75, 2 Mo at 2.76", "off_its_site_Å": 0.01, "Bader_charge": -0.83}}}], "greatest_binding_energy_of_these_eV": {"r²SCAN": 0.117, "PBEsol": 0.102, "RPBE": 0.113}, "the_methods'_agreement": {"the_closest_form": "attracts in r²SCAN, PBEsol and RPBE", "each_method's_lowest_form": "attracts in r²SCAN, PBEsol and RPBE", "methods_that_prefer_another_form_than_r²SCAN's_by_over_0.02_eV": "none"}, "pairing_constant": {"about": "The number of pairs over the product of the lone guests' numbers, all three counted per host atom, in a dilute solution at equilibrium. It's summed over the listed forms that bind, each by its number of orientations, and has no vibrational or magnetic entropy, so it's good only to an order of magnitude at best. It's less sure where a lone guest rattles on its site, as F does in Cu, whose 24 orientations could as well count as one. The guests may not move fast enough to reach it.", "log10_at_100_°C": {"r²SCAN": 2.3, "PBEsol": 2.1, "RPBE": 2.2}, "log10_at_400_°C": {"r²SCAN": 1.6, "PBEsol": 1.5, "RPBE": 1.6}}, "atoms_near_r²SCAN's_lowest_pair_Å": "Ru 0.00 0.00 0.00; Ru -1.68 1.68 -1.68; Mo -3.21 3.21 -3.21; Mo 1.53 -1.53 1.53; Mo -3.21 3.21 -0.03; Mo 1.53 1.66 1.53; Mo -1.66 -1.53 1.53; Mo -3.21 0.03 -3.21; Mo 1.53 -1.53 -1.66; Mo -0.03 3.21 -3.21; Mo -0.04 3.17 -0.04; Mo -3.17 0.04 -0.04; Mo -1.64 1.64 1.48; Mo -0.04 0.04 -3.17; Mo 1.48 1.64 -1.64; Mo -1.64 -1.48 -1.64; Mo 3.07 0.05 -0.05; Mo -0.05 -3.07 -0.05; Mo -0.05 0.05 3.07; Mo -1.63 1.63 -4.76; Mo -1.63 4.76 -1.63; Mo -4.76 1.63 -1.63", "run_times": ["a reference's energy against its size, by r²SCAN in VASP (1 atoms): 62 s on 32 vCPUs (AMD EPYC).", "a reference's energy against its size, by PBEsol in VASP (1 atoms): 46 s on 32 vCPUs (AMD EPYC).", "a reference's energy against its size, by RPBE in VASP (1 atoms): 48 s on 32 vCPUs (AMD EPYC).", "a relaxation by r²SCAN at the quick settings, in VASP, 5 runs (108 atoms): 2,053 to 6,831 s each on 32 vCPUs (AMD EPYC, Intel Xeon).", "the strained host, for its stiffness, by r²SCAN in VASP, 6 runs (1 atoms): 311 to 1,766 s each on 32 vCPUs (AMD EPYC).", "tests of the perfect cell for a distortion and a moment, by r²SCAN in VASP (108 atoms): 12,443 s on 32 vCPUs (AMD EPYC).", "a single point by r²SCAN at the final settings, and on a denser mesh with its density held, in VASP, 5 runs (108 atoms): 4,574 to 9,550 s each on 32 vCPUs (AMD EPYC, Intel Xeon).", "a search with the learned potential PET-MAD, 2 runs: 55 to 59 s each on 8 vCPUs (AMD EPYC).", "a single point by PBEsol at the final settings, in VASP, 5 runs (108 atoms): 833 to 1,473 s each on 32 vCPUs (AMD EPYC, Intel Xeon).", "a single point by RPBE at the final settings, in VASP, 5 runs (108 atoms): 1,371 to 1,952 s each on 32 vCPUs (AMD EPYC, Intel Xeon)."]}